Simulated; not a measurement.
{"formula": "Y2ZnS", "space_group": "Cmcm", "property": "optical response and colour of a metal", "method": {"name": "r²SCAN", "program": "dft", "known_error": "In our tests on 21 metals, its reflectance near 633 nm missed the measured one by 4 percentage points in the median, but by 19 to 28 in copper, TiN and AuAl₂, and in an earlier test by 38 in VN."}, "notes": ["The spectrum is that of independent particles, without local fields or spin–orbit coupling. The free electrons' damping isn't calculated, but taken as 0.1 eV. The transitions between bands are smeared by 0.1 eV, and their lifetimes, which would smooth peaks and dips, are left out.", "A reflectance is a flat surface's at normal incidence, and the colour is that of its mirror reflection in daylight. They and ε are means over polarisations. The film is free-standing and has that mean ε, and the sunlight is AM1.5G. The sphere is far smaller than the wavelength, and a value for a range is a mean over photon energy.", "The lowest plasmon is taken as the first energy at which ε₁ rises through zero with an ε₂ under 2, or under 5 if that zero is sharp. The strongest peak of energy loss can lie far higher. Over 8 eV ε₁ often grazes zero, so the plasmon can be many eV wide, and another zero could have counted. Its energy hasn't been tested against measurement."], "structure": {"cell": {"a": 3.941, "b": 22.415, "c": 4.05}, "sites": [["Y", "4c", 0, 0.0722, 0.25], ["Y", "4c", 0, 0.3154, 0.25], ["Zn", "4c", 0, 0.4624, 0.25], ["S", "4c", 0, 0.1936, 0.25]], "relaxed_in": "r²SCAN", "starting_structure": "a calculated one from the Alexandria database"}, "values": {"unscreened_plasma_energy_of_free_electrons_eV": 3.29, "least_unscreened_plasma_energy_over_polarisations_eV": 2.42, "polarisation_of_plasmon_and_onset": "along c", "lowest_plasmon_eV": 13.48, "interband_onset_eV": null, "reflectance_percent": {"450 nm": 29, "550 nm": 56, "633 nm": 63, "650 nm": 65}, "permittivity_at_633_nm": {"ε1": -7.4, "ε2": 8.6}, "interband_ε2": {"0.5 eV": 44, "0.75 eV": 50, "1 eV": 32, "1.25 eV": 22, "1.5 eV": 19, "2 eV": 8.0, "3 eV": 3.8, "5 eV": 5.3}, "plasmonic_quality_−ε1/ε2_at_633_nm": 0.86, "colour_CIELAB": {"L*": 79, "a*": 0, "b*": 28, "C*": 28}, "sunlight_absorbed_by_an_opaque_piece_percent": 42, "daylight_through_a_10_nm_film_percent": 53, "width_of_hyperbolic_range_eV": 0.0, "absorption_of_a_small_sphere_in_water_um2_per_um3": {"400 to 700 nm": 37, "700 to 1350 nm": 6.1}, "mean_interband_ε2_from_800_to_2500_nm": 33}, "ground_state": {"method": "r²SCAN", "program": "dft", "energy_above_hull_meV_per_atom": 0, "magnetic_order": "none"}, "notes_on_the_results": {"notes": ["The DFT code found the electrons' ground state again for the spectrum, with its own PAW datasets, at the structure that an earlier build had relaxed. The spectrum's ε₁ includes, at each photon energy, the part from the empty bands above those that are summed, and from the atoms' cores where their datasets allow that.", "The free electrons' plasma energy is 3.29 eV (3.5 along a, 2.4 along b and 3.8 along c). The plasmon is given for light polarised along c, where the crystal conducts best. That polarisation's ε₁ first rises through zero at 2.63 eV, but with an ε₂ of 3.1 that is too damped to count as a plasmon. With such a loss a zero counts only if its width is under a fifth of its energy, and this one's width is 0.79 eV. The lowest zero that is sharp, or has little loss, is the plasmon at 13.48 eV.", "Up to 8 eV, the mean ε₂ of the transitions between bands has a local peak of 7.8 at 5.6 eV. For light polarised along c, the ε₂ of the transitions between bands is already over 1 at 0.3 eV, the lowest energy that is looked at, so no onset is given. A clear window, in which it stays under 1 just above the plasmon, is looked for only where the plasmon lies under 5 eV.", "At 633 nm, depending on the polarisation, it reflects 62% along a, 62% along b and 67% along c, a contrast of 5 points.", "Between 0.5 and 5 eV, a small sphere of it in water absorbs with its most prominent peak at 2.36 eV, where its cross-section for each volume is 54 μm² per μm³ and ε is −2.8 + 3.3i for the polarisation that absorbs most. The sphere's plasmon needs ε₁ near −3.5 and a small ε₂.", "From 7.34 eV to 7.94 eV, ε₁ is negative for one polarisation and positive for another, and that is the widest of several such stretches. But to count as hyperbolic it has to be larger in size than ε₂ in both, and no such range is 0.05 eV wide. Within that stretch it comes nearest at 7.74 eV, where ε is −1.5 + 5.1i along a, 1.7 + 5.6i along b and −0.85 + 5.7i along c.", "ε₁ only grazes zero at the plasmon of 13.48 eV, so a small change in ε₁ would remove that crossing. At energies just above the plasmon it stays under 0.01, and it turns negative again at 13.49 eV. Its widest positive stretch after that is from 14.16 eV to the spectrum's end, at 22.97 eV."]}, "run_times": {"this_property": ["r²SCAN single point with independent-particle optics (8 atoms, 432 k-points, 73 empty bands, k·p interpolation between the k-points): 68 s on 16 vCPUs (Intel Xeon)."]}}